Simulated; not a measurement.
{"formula": "TbInO3", "space_group": "P6_3cm", "property": "effective masses", "method": {"name": "r²SCAN without spin–orbit coupling or phonons, as the bare bands' conductivity masses, averaged over each edge's carriers at 300 K", "program": "Our DFT code and BoltzTraP2 26.3.1", "known_error": "We have no test with 4f electrons in the core, and in our tests against HSE06 with spin–orbit coupling, r²SCAN's mean masses were 8% off for the electrons of 12 semiconductors and 13% off for the holes of nine, which were mostly too light."}, "notes": ["A carrier's mass is the harmonic mean over directions.", "The distance to the next band is the least at one k-point, among the states within 0.1 eV of the edge.", "Spin–orbit coupling on its heavy atoms can change the masses markedly.", "Real 4f levels, which are left out, can lie within the gap, and then take the place of a band edge.", "Coordinates of k are in the reciprocal axes of the conventional cell.", "The remaining notes are on the crystal's structure and ground state.", "Tb is calculated as trivalent, with its 4f electrons held in the core, so their moment and levels are left out. Its PAW file is pslibrary's, regenerated with an added f projector that was set by agreement with VASP.", "Tb's filled 4f level can really lie above the anions' bands, and narrow the gap greatly.", "The gap in r²SCAN is usually too narrow, unless a real 4f level lies inside it."], "caution": "The crystal's structure or ground state is in some doubt; see the notes after the results.", "values": {"electron_mass_mₑ": 0.39, "electron_masses_by_direction_mₑ": {"in the ab plane": 0.39, "along c": 0.41}, "electron_density_of_states_mass_mₑ": 0.38, "effective_density_of_conduction_states_at_300_K_per_cm3": 6e+18, "conduction_bottom_at": "Γ", "distance_to_the_next_conduction_band_eV": 0.9, "hole_mass_mₑ": 2.6, "hole_masses_by_direction_mₑ": {"in the ab plane": 3.9, "along c": 1.6}, "hole_density_of_states_mass_mₑ": 8.0, "effective_density_of_valence_states_at_300_K_per_cm3": 5.7e+20, "valence_top_at": "near k = (0.38, 0, 0)", "distance_to_the_next_valence_band_eV": 0.0}, "structure": {"cell": {"a": 6.312, "c": 12.279}, "sites": [["Tb", "2a", 0, 0, 0], ["Tb", "4b", "1/3", "2/3", 0.0374], ["In", "6c", 0.3335, 0, 0.2712], ["O", "2a", 0, 0, 0.3027], ["O", "4b", "1/3", "2/3", 0.2429], ["O", "6c", 0.3053, 0, 0.1004], ["O", "6c", 0.3626, 0, 0.4402]], "relaxed_in": "r²SCAN", "starting_structure": "a measured one from the Crystallography Open Database"}, "ground_state": {"method": "r²SCAN", "program": "our DFT code", "energy_above_hull_meV_per_atom": 0, "magnetic_order_without_4f_moments": "none"}, "notes_on_the_results": {"notes": ["The remaining notes are on the crystal's structure and ground state.", "Learned potentials relaxed some other structures of this formula and put them higher, and DFT didn't calculate them, so one may still be lower."]}, "run_times": {"this_property": ["Our DFT code, r²SCAN single point with band energies, 6 runs (30 atoms, 32 k-points): from 17 s (bands at 24 k-points) to 1.9 min (bands at 320 k-points) on 16 vCPUs (AMD EPYC), summing to 6.1 min.", "Our DFT code, r²SCAN single point with band energies (30 atoms, 32 k-points, bands at 1 k-point): 24 s on 4 vCPUs (AMD EPYC).", "BoltzTraP2, band interpolation and Boltzmann transport (30 atoms, 13 bands, 392 irreducible k-points): 24 s on 4 vCPUs (AMD EPYC).", "Together these used 1.7 vCPU-hours."]}}